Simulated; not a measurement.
{"property": "migration barrier, by several methods", "host": "ZnO", "host_structure": "wurtzite", "defect": "interstitial He", "charge": 0, "unpaired_electrons": 0, "definition": "The highest point of the lowest path that was found on which the guest can travel without end in at least one direction, counted from the defect's lowest form (a form is a relaxed local minimum), at a fixed charge and spin. As for diffusion in equilibrium, the path needn't pass through that form, though a guest that starts there has to get out of it first. The guest may take a host atom's site while that atom stays beside it (within 3.3 Å for the lowest form, unless the path has a lower one, and about 4.7 Å on the way, or 0.3 Å more in the larger cell). It leaves out the energy to form the defect, and any trapping at others. That path is r²SCAN's, for travel along [0 0 1]. Only this charge was tried. It needn't be the stable one at a given Fermi level.", "in_every_method": "The structures are r²SCAN's, in fixed supercells on the host's r²SCAN lattice, and the other methods' values are at those. A method shares the doubts of those that it builds on. There is no zero-point, thermal or spin–orbit term, and the two functionals have no added dispersion term. The values are for supercells with no spin polarisation, and a state with opposite moments on two parts of the defect can be lower.", "check_against_measurements": "The only measured barriers of interstitials in oxides were of H, Li and He in TiO₂, SnO₂ and In₂O₃. The methods agreed far better with each other than with those. The search can miss a lower form or path, which no later method would mend, and a measured barrier can include trapping or be along a harder direction.", "methods": [{"method": "r²SCAN", "program": "dft", "how": "Plane-wave PAW DFT, on the host's r²SCAN lattice, with the supercell fixed and all atoms free. Forms were relaxed from many starts and joined by climbing-image elastic bands, in r²SCAN at 420 eV, in 96 sites with one mean-value k-point. The search then went on from its low forms and hops in 300 sites with one mean-value k-point. In all it took 41 relaxations and 18 bands in r²SCAN. r²SCAN's barrier is from single points on the deciding structures, at 520 eV with 2×2×2 k-points. Those runs were made earlier, and aren't among the times below.", "known_error": "It missed 5 measured barriers in oxides by 0.42 eV on average (at worst 1.16 too low).", "barrier_eV": 0.93}, {"method": "HSE06", "program": "dft", "how": "r²SCAN's value, plus the change from r²SCAN to HSE06 in self-consistent single points, in 96 sites at 520 eV with one mean-value k-point.", "known_error": "It missed 5 measured barriers in oxides by 0.44 eV on average (at worst 1.17 too low).", "barrier_eV": 0.93}, {"method": "RPA+ on r²SCAN's orbitals", "program": "dft", "how": "r²SCAN's value, plus the change from r²SCAN to exact exchange with random-phase correlation and a local short-range correction, evaluated once on r²SCAN's orbitals. That is for the whole cell of 96 sites at 500 eV, without the cores' correlation, at the one k-point (½, ½, 0).", "known_error": "It missed 5 measured barriers in oxides by 0.47 eV on average (at worst 1.16 too low). Another k-point moved its change by up to 0.24 eV in a test with a small gap, and by 0.03 or less in four others.", "barrier_eV": 0.98, "each_run_with_its_scf": ["31.7 minutes on 32 vCPUs, with 26 GiB", "28.5 minutes on 32 vCPUs, with 26 GiB"]}, {"method": "RPA+ on HSE06's orbitals", "program": "dft", "how": "HSE06's value, plus the change from HSE06 to exact exchange with random-phase correlation and a local short-range correction, evaluated once on HSE06's orbitals. That is for the whole cell of 96 sites at 500 eV, without the cores' correlation, at the one k-point (½, ½, 0).", "known_error": "It missed 5 measured barriers in oxides by 0.47 eV on average (at worst 1.16 too low). Other k-points moved its change by up to 0.05 eV in five hops in Si and Ge.", "barrier_eV": 0.98, "each_run_with_its_scf": ["35.2 minutes on 32 vCPUs, with 35 GiB", "42.1 minutes on 32 vCPUs, with 35 GiB"]}, {"method": "CCSD(T) embedded in RPA+", "program": "dft", "how": "The value in RPA+ on HSE06's orbitals, plus the change when coupled cluster with singles, doubles and perturbative triples replaces it for 80 electrons on and around 1 He, 6 O and 3 Zn, in the same cell and at the same k-point. It keeps about 8 to 11 virtual natural orbitals for each occupied one, with an MP2 correction for more. The rest of the crystal stays in RPA+.", "known_error": "It missed 5 measured barriers in oxides by 0.46 eV on average (at worst 1.13 too low). A larger region or more virtual orbitals moved it by up to 0.03 eV in five simple closed-shell hops.", "barrier_eV": 0.98, "each_run_with_its_scf_and_rpa": ["124.7 minutes on 60 vCPUs, with 53 GiB", "69.2 minutes on 60 vCPUs, with 53 GiB"]}], "warnings_in_those_runs": {"correlation_precision": "With these settings, the correlated method runs partly below double precision."}, "structures": {"about": "r²SCAN's places in the smaller cell, in Å, of the atoms near the change, at the minimum and then at the saddle, where like atoms are paired by nearness. The saddle needn't lie beside the minimum, so the arrows needn't show a single hop, and an atom's periodic image may be nearer to the guest than the place that is shown. A star marks CCSD(T)'s region.", "unit_cell_ang": [[3.235, 0.0, 0.0], [-1.618, 2.802, 0.0], [0.0, 0.0, 5.211]], "supercell_ang": [[0.0, 0.0, 10.422], [0.0, 11.207, 0.0], [-9.705, -5.603, 0.0]], "atoms": ["He* 0.00 0.00 0.00 → -0.01 0.00 -1.30", "O* 1.61 -0.93 -1.51 → 1.71 -0.99 -1.48", "O* -1.61 -0.94 -1.50 → -1.72 -0.99 -1.48", "O* -0.01 1.86 -1.50 → 0.00 1.98 -1.48", "Zn* 0.00 -1.94 -0.91 → 0.00 -1.96 -0.89", "Zn* -1.68 0.96 -0.91 → -1.70 0.98 -0.89", "Zn* 1.67 0.97 -0.92 → 1.69 0.98 -0.89", "O* 1.65 0.96 1.10 → 1.61 0.93 1.08", "O* -1.66 0.95 1.10 → -1.62 0.93 1.08", "O* 0.00 -1.91 1.11 → 0.00 -1.87 1.08", "Zn 1.61 -0.92 1.72 → 1.62 -0.94 1.71", "Zn 0.00 1.87 1.72 → 0.00 1.87 1.71", "Zn -1.62 -0.94 1.72 → -1.63 -0.94 1.71", "Zn -1.62 -0.94 -3.48 → -1.65 -0.95 -3.46", "Zn 1.61 -0.94 -3.48 → 1.64 -0.95 -3.46", "Zn 0.00 1.86 -3.48 → 0.00 1.90 -3.46"]}, "run_times": ["r²SCAN single point, in the DFT code, 2 runs (97 atoms): 11 to 12 s each on 16 vCPUs (AMD EPYC).", "HSE06 single point, in the DFT code, 2 runs (97 atoms): 98 to 118 s each on 16 vCPUs (AMD EPYC).", "RPA+ single point on r²SCAN's orbitals, in the DFT code, 2 runs (97 atoms): 1,709 to 1,903 s each on 32 vCPUs (AMD EPYC).", "RPA+ single point on HSE06's orbitals, in the DFT code, 2 runs (97 atoms): 2,116 to 2,527 s each on 32 vCPUs (AMD EPYC).", "CCSD(T) within RPA+ single point on HSE06's orbitals, in the DFT code, 2 runs (97 atoms): 4,151 to 7,481 s each on 60 vCPUs (AMD EPYC, Intel Xeon)."]}